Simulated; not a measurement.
{"formula": "CaIn2Bi5", "space_group": "I4/mmm", "property": "optical response and colour of a metal", "method": {"name": "r²SCAN+rVV10", "program": "dft", "known_error": "In our tests on 21 metals, its reflectance near 633 nm missed the measured one by 4 percentage points in the median, but by 19 to 28 in copper, TiN and AuAl₂, and in an earlier test by 38 in VN."}, "notes": ["The spectrum is that of independent particles, without local fields or spin–orbit coupling. The free electrons' damping isn't calculated, but taken as 0.1 eV. The transitions between bands are smeared by 0.1 eV, and their lifetimes, which would smooth peaks and dips, are left out.", "A reflectance is a flat surface's at normal incidence, and the colour is that of its mirror reflection in daylight. They and ε are means over polarisations. The film is free-standing and has that mean ε, and the sunlight is AM1.5G. The sphere is far smaller than the wavelength, and a value for a range is a mean over photon energy.", "The lowest plasmon is taken as the first energy at which ε₁ rises through zero with an ε₂ under 2, or under 5 if that zero is sharp. The strongest peak of energy loss can lie far higher. Over 8 eV ε₁ often grazes zero, so the plasmon can be many eV wide, and another zero could have counted. Its energy hasn't been tested against measurement."], "structure": {"cell": {"a": 8.232, "c": 6.964}, "sites": [["Ca", "2a", 0, 0, 0], ["In", "4c", 0, 0.5, 0], ["Bi", "2b", 0, 0, 0.5], ["Bi", "8f", 0.25, 0.25, 0.25]], "relaxed_in": "r²SCAN+rVV10", "starting_structure": "a calculated one from the Alexandria database"}, "values": {"unscreened_plasma_energy_of_free_electrons_eV": 6.19, "least_unscreened_plasma_energy_over_polarisations_eV": 5.9, "polarisation_of_plasmon_and_onset": "along c", "lowest_plasmon_eV": 12.54, "interband_onset_eV": null, "reflectance_percent": {"450 nm": 76, "550 nm": 75, "633 nm": 78, "650 nm": 79}, "permittivity_at_633_nm": {"ε1": -23, "ε2": 21}, "interband_ε2": {"0.5 eV": 122, "0.75 eV": 70, "1 eV": 50, "1.25 eV": 45, "1.5 eV": 38, "2 eV": 20, "3 eV": 8.8, "5 eV": 4.1}, "plasmonic_quality_−ε1/ε2_at_633_nm": 1.1, "colour_CIELAB": {"L*": 90, "a*": 1, "b*": 0, "C*": 1}, "sunlight_absorbed_by_an_opaque_piece_percent": 21, "daylight_through_a_10_nm_film_percent": 17, "width_of_hyperbolic_range_eV": 0.0, "absorption_of_a_small_sphere_in_water_um2_per_um3": {"400 to 700 nm": 11, "700 to 1350 nm": 2.2}, "mean_interband_ε2_from_800_to_2500_nm": 59}, "ground_state": {"method": "r²SCAN+rVV10", "program": "dft", "energy_above_hull_meV_per_atom": 119, "magnetic_order": "none"}, "notes_on_the_results": {"notes": ["The free electrons' plasma energy is 6.19 eV (5.9 across c and 6.7 along c). The plasmon is given for light polarised along c, where the crystal conducts best. With the transitions between bands, the lowest plasmon lies at 12.54 eV, where that polarisation's ε₁ rises through zero and ε₂, with the free electrons' part, is 0.50.", "For light polarised along c, the ε₂ of the transitions between bands is already over 1 at 0.3 eV, the lowest energy that is looked at, so no onset is given. A clear window, in which it stays under 1 just above the plasmon, is looked for only where the plasmon lies under 5 eV.", "At 633 nm, depending on the polarisation, it reflects 77% across c and 80% along c, a contrast of 3 points.", "The absorption of a small sphere of it in water has no strong, clear peak between 0.5 and 5 eV, but rises to 109 μm² per μm³ by 5 eV. The sphere's plasmon needs ε₁ near −3.5 and a small ε₂."]}, "run_times": {"this_property": ["r²SCAN+rVV10 single point with independent-particle optics (8 atoms, 256 k-points, 127 bands, k·p interpolation between the k-points): 2.2 min on 4 vCPUs (AMD EPYC)."]}}